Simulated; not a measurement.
{"title": "Br₂ breaking its Br–Br bond, on bare anatase TiO₂(001)", "sort": "an etchant's dissociation", "process": "chemical etching, by neutral molecules or atoms in a vacuum, with no ions, light or solvent", "equation": "the surface + Br₂(g) → Br and Br, at the surface", "notation": "A star marks an atom that is bound to the rest of the solid, a dot a dangling bond, and (g) one molecule or atom in the gas.", "surface": "bare anatase TiO₂(001).", "molecules": ["Br₂, bromine"], "series": [{"series": "A molecule breaks one of its bonds on a bare surface (the surface: bare anatase TiO₂(001))", "what_changes": "the etchant", "here": "Br₂"}, {"series": "A molecule breaks one of its bonds on a bare surface (the etchant: Br₂)", "what_changes": "the surface and its site", "here": "bare anatase TiO₂(001)"}], "method": {"slab": "The slab was cut from the bulk crystal, with 4 trilayers, of which the lowest 2 are held. Its back is bare and relaxed. For this record DFT relaxed all but the 54 held atoms of the slab's 108 (Ti₃₆O₇₂), in a periodic cell of 11.33 by 11.33 Å at 90° (1.28 nm²) that is 25 Å high.", "dft": "Plane-wave PAW DFT, with a cutoff of 540 eV (around which the plane waves fade out), a 2×2 mesh of k-points shifted from Γ by 0.5 and 0.5 of a step, Gaussian smearing of 0.01 eV and a dipole correction. Each gas is one molecule in a box, at the same cutoff. Structures were converged on r²SCAN+rVV10's own forces, to 0.03 eV/Å unless a doubt says otherwise, by our optimiser, in which a learned potential only chooses the next point. Each energy is then a single point with a search for lower electronic states, magnetic ones included. The values in HSE06-D3(BJ), rev-vdW-DF2, RPBE and ωB97M-V are such single points on r²SCAN+rVV10's structures, and not those methods' own minima or saddles. RPBE has no dispersion term, so can put a state that dispersion binds, as it does a large adsorbed molecule, far too high.", "search": "Paths were searched with the potential PET-MAD (PET-MAD-S 1.6, learned from r²SCAN without spin), with D3(BJ) added. From 2 choices of reacting atoms it relaxed 80 poses with the bonds half made, tried to climb from 7 of them to saddles, and drove the bonds from 26 other starts, and found 4 paths, repeats included. One of the lowest paths was then tried in DFT. A lower path, or another reaction altogether, may exist. Any barrier between the gas and the path's start wasn't searched for in DFT. Beside those counts, a second search from 24 new starts, with another learned potential, offered DFT no further path. The lowest product was sought from poses of the whole gas, and then by 643 relaxations in another learned potential, with the fragments set down at random sites or as in like cases' products. DFT relaxed 7 of the forms that those searches gave. The times that are listed leave out those searches' runs on the potentials.", "zero_point_terms": "They are harmonic, from the vibrations of 9 atoms at and around the reacting bonds, with all the others held."}, "known_errors": ["This sort of step hasn't been checked against measurements. Where 17 saddles from the same search were set against experiments, mostly for small molecules on silicon and metals, r²SCAN+rVV10's energy from the gas was off by 0.38 eV on average (70% of their mean size), and too low in 16.", "In a random 44 steps with a whole barrier, a harder search from another seed moved that by a mean 0.04 eV (3%), and lowered no highest saddle by over 0.05 eV, but in two it found only a barrier 0.3 or 0.5 eV (5 or 48%) higher. Of eight with a partial or stray path, it lowered one by 1.05 eV (75% of those barriers' mean). Of 11 with no barrier, it gave a saddle in one. ", "Energies are electronic ones, extrapolated to no smearing, with no zero-point, thermal or entropy terms and no spin–orbit coupling. They hold for this slab and coverage, and the slab's size wasn't varied for this case."], "doubts": ["This slab is the plain cut, which leaves out any reconstruction of the real clean face. An adsorbate can open its strained Ti–O–Ti bridges.", "Some of these results are doubtful; see the notes after them."], "reacting_bonds": {"mechanism_searched": "One Br–Br bond parts. The halves were drawn towards open atoms of the surface, but are free to end anywhere, or to part further.", "site_and_mechanism": "with Br drawn to Ti and Br to O", "bonds_to_break": ["Br109–Br110"], "pairs_that_the_search_drew_together": ["Ti91–Br109", "O101–Br110"]}, "outcome": "No saddle was found, and the barrier is unknown. The atoms were dragged into the product's bonding, and fell out of it when they were let go. The lowest product found is 2 Br.", "values": [{"quantity": "barrier", "definition": "No saddle was found, in r²SCAN+rVV10. The other methods didn't test that.", "eV": null}, {"quantity": "adsorption energy", "definition": "The energy of the path's start less that of the reactants apart. It's negative where the gas binds, before it reacts. Only places near the reacting sites were searched.", "eV": {"r²SCAN+rVV10": -1.03, "HSE06-D3(BJ)": -1.13, "rev-vdW-DF2": -0.93, "RPBE": -0.48, "ωB97M-V": -0.69}, "agreement": "The slab's 4 methods with dispersion agree on the sign, and span 0.44 eV, or 43% of r²SCAN+rVV10's value. RPBE, without dispersion, has the same sign as r²SCAN+rVV10.", "zero_point_term_to_add_eV": {"r²SCAN+rVV10": 0.01}}, {"quantity": "reaction energy to the lowest product found", "definition": "The same equation's energy, to the lowest product of a separate search over sites and conformers, which a learned potential proposed and DFT relaxed. No path to that product was calculated. This case's series take this value. In it Br109 is bonded to Ti91; Br110 is bonded to O101 and Ti92. The lowest product also has Ti91–O101 parted, which its energy includes.", "eV": {"r²SCAN+rVV10": -1.06, "HSE06-D3(BJ)": -1.22, "rev-vdW-DF2": -0.78, "RPBE": -0.2, "ωB97M-V": -0.94}, "agreement": "The slab's 4 methods with dispersion agree on the sign, and span 0.44 eV, or 42% of r²SCAN+rVV10's value. RPBE, without dispersion, has the same sign as r²SCAN+rVV10."}], "states": {"about": "All of these are r²SCAN+rVV10's, unless a key names another method. An atom's number is its place in the cell, and a bonded neighbour is any atom within about 1.3 times the sum of the covalent radii, which at a saddle can be a mere contact. Energies count from the surface before the step, with any arriving gas far away. A slab's gap and edges are those of the whole thin slab at its k-points, surface states and underside included, so they aren't the material's own. Those points omit Γ, so they can overstate even the slab's gap, and serve only to compare states. Where a molecule has no bound empty level, its LUMO is a state of its box. The dipole is the whole cell's, and is positive where its positive end is on top.", "in_order": [{"state": "the surface before the step", "is": "a minimum", "bonded_neighbours_Å": {"Ti91": "O100 1.74, O73 1.92, O88 1.94, O82 1.94, O101 2.19", "O101": "Ti92 1.74, Ti91 2.19"}, "bader_charges_e": {"Ti91": 2.29, "O101": -1.1}, "gap_eV": {"r²SCAN+rVV10": 2.63, "HSE06-D3(BJ)": 3.79}, "band_edges_from_the_vacuum_eV": {"r²SCAN+rVV10": {"highest_filled": -6.86, "lowest_empty": -4.22}, "HSE06-D3(BJ)": {"highest_filled": -7.54, "lowest_empty": -3.76}}, "dipole_e_Å": -0.01}, {"state": "the arriving gas", "is": "a molecule of Br₂", "lengths_Å": {"Br109–Br110": 2.29}, "bonded_neighbours_Å": {"Br109": "Br110 2.29", "Br110": "Br109 2.29"}, "bader_charges_e": {"Br109": 0.0, "Br110": 0.0}, "homo_lumo_gap_eV": {"r²SCAN+rVV10": 2.65, "HSE06-D3(BJ)": 3.71}}, {"state": "the path's start", "is": "a minimum", "energy_eV": -1.03, "lengths_Å": {"Br109–Br110": 2.42, "Ti91–Br109": 5.17, "O101–Br110": 4.2}, "bonded_neighbours_Å": {"Ti91": "O100 1.74, O73 1.92, O88 1.95, O82 1.98, O101 2.15", "O101": "Ti92 1.75, Ti91 2.15", "Br109": "Br110 2.42", "Br110": "O104 2.18, Br109 2.42, Ti94 2.71"}, "bader_charges_e": {"Ti91": 2.29, "O101": -1.11, "Br109": -0.21, "Br110": 0.11, "sum over the atoms from the gas": -0.1}, "gap_eV": {"r²SCAN+rVV10": 2.19, "HSE06-D3(BJ)": 3.24}, "dipole_e_Å": -0.42, "other_bonds_since_the_reactants": "Ti94–Br110 and O104–Br110 formed, and Ti94–O104 parted"}, {"state": "the path's end", "is": "no minimum, but the point to which the atoms were dragged", "energy_eV": -1.08, "lengths_Å": {"Br109–Br110": 2.97, "Ti91–Br109": 2.55, "O101–Br110": 3.17}, "other_bonds_since_the_reactants": "Ti94–Br110 and O104–Br110 formed, and Ti94–O104 parted"}]}, "structures": {"about": "Positions in Å of the reacting groups and the atoms that hold them, with the vacuum along +z. The minima and saddles are r²SCAN+rVV10's. The slab is periodic in its plane, so two bonded atoms may be printed a cell apart.", "the path's start": "O73 11.34 1.78 11.69; O82 13.27 2.01 13.26; O88 9.43 2.02 13.24; Ti91 11.33 1.82 13.61; Ti92 11.33 5.57 13.58; Ti94 15.09 1.55 13.62; O100 11.35 0.17 14.14; O101 11.36 3.91 14.12; O104 15.12 4.69 14.78; Br109 14.76 0.90 17.36; Br110 14.97 2.87 15.98"}, "notes_on_the_results": {"doubts": ["By the path's end, O104–Br110 formed too. The equation doesn't show that, and the energies include it."]}, "run_times": ["search for the step's paths with the learned potential PET-MAD and D3(BJ) (110 atoms): 3,117 s on 16 vCPUs (Intel Xeon).", "starts for a second search with the learned potential PET-MAD and D3(BJ) (110 atoms): 343 s on 8 vCPUs (Intel Xeon).", "searches for saddles and their ends with a learned potential, and not DFT (110 atoms): 78 s on one shared H100.", "r²SCAN+rVV10 relaxation, with the learned potential PET-MAD choosing the steps, 10 runs (108 to 110 atoms): 98 to 327 s each on 16 vCPUs (AMD EPYC 9755, Intel Xeon, Intel Xeon 6975P-C).", "r²SCAN+rVV10 single point, with a search for lower electronic states, 12 runs (108 to 110 atoms): 146 to 1,184 s each on 16 vCPUs (AMD EPYC, AMD EPYC 9755, Intel Xeon, Intel Xeon 6975P-C).", "r²SCAN+rVV10 relaxation of a molecule in the DFT code, with the learned potential PET-MAD choosing the steps (2 atoms): 21 s on 8 vCPUs (AMD EPYC).", "r²SCAN+rVV10 single point of a molecule in the DFT code, with a search for lower electronic states (2 atoms): 22 s on 8 vCPUs (AMD EPYC).", "r²SCAN+rVV10 search for saddles and their ends in the DFT code, with the learned potential PET-MAD choosing the steps (110 atoms): 2,155 s on 16 vCPUs (Intel Xeon).", "rev-vdW-DF2 single point, with a search for lower electronic states, 3 runs (108 to 110 atoms): 179 to 662 s each on 16 vCPUs (AMD EPYC 9755, Intel Xeon).", "RPBE single point, with a search for lower electronic states, 3 runs (108 to 110 atoms): 160 to 185 s each on 16 vCPUs (AMD EPYC 9755, Intel Xeon, Intel Xeon 6975P-C).", "HSE06-D3(BJ) single point, with a search for lower electronic states, 2 runs (110 atoms): 31 to 32 s each on one H100.", "ωB97M-V single point, with a search for lower electronic states, 3 runs (108 to 110 atoms): 75 to 87 s each on one H100.", "rev-vdW-DF2 single point of a molecule in the DFT code, with a search for lower electronic states (2 atoms): 17 s on 8 vCPUs (AMD EPYC).", "RPBE single point of a molecule in the DFT code, with a search for lower electronic states (2 atoms): 7 s on 8 vCPUs (AMD EPYC).", "HSE06-D3(BJ) single point of a molecule in the DFT code, with a search for lower electronic states (2 atoms): 16 s on 8 vCPUs (AMD EPYC).", "ωB97M-V single point of a molecule in the DFT code, with a search for lower electronic states (2 atoms): 29 s on 8 vCPUs (AMD EPYC).", "HSE06-D3(BJ) single point, with a search for lower electronic states (108 atoms): 1,900 s on 16 vCPUs (Intel Xeon).", "r²SCAN+rVV10 force constants by finite differences in the DFT code (2 atoms): 33 s on 8 vCPUs (AMD EPYC).", "r²SCAN+rVV10 force constants by finite differences in the DFT code, 2 runs (108 to 110 atoms): 1,104 to 1,573 s each on 16 vCPUs (Intel Xeon, Intel Xeon 6975P-C)."]}